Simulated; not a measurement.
{"series": "Core levels of the products of the adsorption of Si2H6 on Si₀.₅Ge₀.₅(100)", "what_changes": "how the surface is ended", "about": "These values are gathered from the members' own records, and the series may have further members that aren't given here. A pair of members is compared in the methods that have both. The methods disagree on it if two put it in opposite orders, each by more than any stated margin, and it's otherwise too close to tell if one is within that margin. Signs are counted likewise. A percentage is null where the mean size is within the margin. Agreement between methods doesn't show that they're right.", "quantities": [{"quantity": "Si 2p3/2 binding energy from the clean face's vacuum level, in eV", "methods_and_checks": ["Plane-wave PAW DFT in VASP 6.6.1, as the difference of total energies with and without a core hole, corrected on a surface for the hole's periodic images. Each functional takes the same structure, which r²SCAN+rVV10 in our DFT code relaxed, mostly from a learned potential's proposal. Each element's binding energies are tied to one measured line, so the functionals' agreement on their size shows little, and it's their changes between members that test them. The runs have a frozen core, and on our test molecules r²SCAN's 2p shifts of Al, Si, P and S were on average 6 to 7% larger than all-electron PySCF's, by up to 0.6 eV, and some metals' were off by as large a share or more. A small shift whose initial- and final-state parts nearly cancel can be off by a larger one. A member with unlike atoms of an element gives the sort that its note names. Unless the quantity names an element, that atom can be of another element from one member to the next, as the one that binds comes first. Outside metals each face has its own zero, its vacuum level, so a change of binding energy between faces includes that of their potentials, and spectra wouldn't show it as it stands. Members can differ in their site and coverage, and their own records have the known errors."], "members": [{"member": "bare Si₀.₅Ge₀.₅(100), with buckled dimers (p(2×2))", "note": "2p3/2 of Si in SiH3, bonded to 3 H, and to Si of the surface; its sort is unchecked against measurements", "r²SCAN": 104.8, "HSE06": 104.79, "PBEsol": 104.77}, {"member": "Si₀.₅Ge₀.₅(100)-(2×1), with one Cl on each dimer atom", "note": "2p3/2 of Si in SiH3, bonded to 3 H, and to Ge of the surface; its sort is unchecked against measurements", "r²SCAN": 105.53, "HSE06": 105.58, "PBEsol": 105.48}, {"member": "Si₀.₅Ge₀.₅(100), with OH on each dimer's Si and H on its Ge, on alternate sides of the row", "note": "2p3/2 of Si in SiH3, bonded to 3 H, and to Si of the surface; its sort is unchecked against measurements", "r²SCAN": 104.48, "HSE06": 104.54, "PBEsol": 104.46}], "agreement": {"margin": 0.1, "all methods": {"on_each_member's_sign": {"agree": 3, "disagree": 0}, "on_each_pair's_order": {"agree": 3, "disagree": 0}}, "HSE06 against r²SCAN": {"on_each_member's_sign": {"agree": 3, "disagree": 0}, "on_each_pair's_order": {"agree": 3, "disagree": 0}, "mean_difference": 0.0333, "mean_absolute_difference_as_percent_of_the_mean_size": 0.0, "mean_absolute_difference_in_changes_between_members_as_percent_of_their_mean_size": 6.7}, "PBEsol against r²SCAN": {"on_each_member's_sign": {"agree": 3, "disagree": 0}, "on_each_pair's_order": {"agree": 3, "disagree": 0}, "mean_difference": -0.0333, "mean_absolute_difference_as_percent_of_the_mean_size": 0.0, "mean_absolute_difference_in_changes_between_members_as_percent_of_their_mean_size": 2.9}}}, {"quantity": "shift from free Si2H6's Si bonded to 3 H and Si, in eV", "methods_and_checks": ["Plane-wave PAW DFT in VASP 6.6.1, as the difference of total energies with and without a core hole, corrected on a surface for the hole's periodic images. Each functional takes the same structure, which r²SCAN+rVV10 in our DFT code relaxed, mostly from a learned potential's proposal. Each element's binding energies are tied to one measured line, so the functionals' agreement on their size shows little, and it's their changes between members that test them. The runs have a frozen core, and on our test molecules r²SCAN's 2p shifts of Al, Si, P and S were on average 6 to 7% larger than all-electron PySCF's, by up to 0.6 eV, and some metals' were off by as large a share or more. A small shift whose initial- and final-state parts nearly cancel can be off by a larger one. A member with unlike atoms of an element gives the sort that its note names. Unless the quantity names an element, that atom can be of another element from one member to the next, as the one that binds comes first. Outside metals each face has its own zero, its vacuum level, so a change of binding energy between faces includes that of their potentials, and spectra wouldn't show it as it stands. Members can differ in their site and coverage, and their own records have the known errors."], "members": [{"member": "bare Si₀.₅Ge₀.₅(100), with buckled dimers (p(2×2))", "note": "2p3/2 of Si in SiH3, bonded to 3 H, and to Si of the surface; counted from free Si2H6's Si bonded to 3 H and Si; its sort is unchecked against measurements", "r²SCAN": -1.78, "HSE06": -1.8, "PBEsol": -1.85}, {"member": "Si₀.₅Ge₀.₅(100)-(2×1), with one Cl on each dimer atom", "note": "2p3/2 of Si in SiH3, bonded to 3 H, and to Ge of the surface; counted from free Si2H6's Si bonded to 3 H and Si; its sort is unchecked against measurements", "r²SCAN": -1.05, "HSE06": -1.02, "PBEsol": -1.15}, {"member": "Si₀.₅Ge₀.₅(100), with OH on each dimer's Si and H on its Ge, on alternate sides of the row", "note": "2p3/2 of Si in SiH3, bonded to 3 H, and to Si of the surface; counted from free Si2H6's Si bonded to 3 H and Si; its sort is unchecked against measurements", "r²SCAN": -2.1, "HSE06": -2.06, "PBEsol": -2.16}], "agreement": {"margin": 0.1, "all methods": {"on_each_member's_sign": {"agree": 3, "disagree": 0}, "on_each_pair's_order": {"agree": 3, "disagree": 0}}, "HSE06 against r²SCAN": {"on_each_member's_sign": {"agree": 3, "disagree": 0}, "on_each_pair's_order": {"agree": 3, "disagree": 0}, "mean_difference": 0.0167, "mean_absolute_difference_as_percent_of_the_mean_size": 1.8, "mean_absolute_difference_in_changes_between_members_as_percent_of_their_mean_size": 5.7}, "PBEsol against r²SCAN": {"on_each_member's_sign": {"agree": 3, "disagree": 0}, "on_each_pair's_order": {"agree": 3, "disagree": 0}, "mean_difference": -0.0767, "mean_absolute_difference_as_percent_of_the_mean_size": 4.7, "mean_absolute_difference_in_changes_between_members_as_percent_of_their_mean_size": 3.8}}}, {"quantity": "shift from the substrate's own line, of a surface atom that the species has changed, in eV", "methods_and_checks": ["Plane-wave PAW DFT in VASP 6.6.1, as the difference of total energies with and without a core hole, corrected on a surface for the hole's periodic images. Each functional takes the same structure, which r²SCAN+rVV10 in our DFT code relaxed, mostly from a learned potential's proposal. Each element's binding energies are tied to one measured line, so the functionals' agreement on their size shows little, and it's their changes between members that test them. The runs have a frozen core, and on our test molecules r²SCAN's 2p shifts of Al, Si, P and S were on average 6 to 7% larger than all-electron PySCF's, by up to 0.6 eV, and some metals' were off by as large a share or more. A small shift whose initial- and final-state parts nearly cancel can be off by a larger one. A member with unlike atoms of an element gives the sort that its note names. Unless the quantity names an element, that atom can be of another element from one member to the next, as the one that binds comes first. Outside metals each face has its own zero, its vacuum level, so a change of binding energy between faces includes that of their potentials, and spectra wouldn't show it as it stands. Members can differ in their site and coverage, and their own records have the known errors."], "members": [{"member": "bare Si₀.₅Ge₀.₅(100), with buckled dimers (p(2×2))", "note": "3d5/2 of surface Ge bonded to 2 Si and Ge, and to Si of the species; its sort is unchecked against measurements", "r²SCAN": 0.11, "HSE06": 0.14, "PBEsol": 0.11}, {"member": "Si₀.₅Ge₀.₅(100)-(2×1), with one Cl on each dimer atom", "note": "3d5/2 of surface Ge bonded to 2 Si and Ge, and to Si of the species; its sort is unchecked against measurements", "r²SCAN": -0.12, "HSE06": -0.12, "PBEsol": -0.1}, {"member": "Si₀.₅Ge₀.₅(100), with OH on each dimer's Si and H on its Ge, on alternate sides of the row", "note": "2p3/2 of surface Si bonded to Si and 2 Ge, and to Si of the species; its sort is unchecked against measurements", "r²SCAN": 0.04, "HSE06": 0.05, "PBEsol": 0.04}], "agreement": {"margin": 0.1, "all methods": {"on_each_member's_sign": {"agree": 1, "disagree": 0, "too_close_to_tell": 2}, "on_each_pair's_order": {"agree": 2, "disagree": 0, "too_close_to_tell": 1}}, "HSE06 against r²SCAN": {"on_each_member's_sign": {"agree": 2, "disagree": 0, "too_close_to_tell": 1}, "on_each_pair's_order": {"agree": 2, "disagree": 0, "too_close_to_tell": 1}, "mean_difference": 0.0133, "mean_absolute_difference_as_percent_of_the_mean_size": null, "mean_absolute_difference_in_changes_between_members_as_percent_of_their_mean_size": 13.0}, "PBEsol against r²SCAN": {"on_each_member's_sign": {"agree": 1, "disagree": 0, "too_close_to_tell": 2}, "on_each_pair's_order": {"agree": 2, "disagree": 0, "too_close_to_tell": 1}, "mean_difference": 0.00667, "mean_absolute_difference_as_percent_of_the_mean_size": null, "mean_absolute_difference_in_changes_between_members_as_percent_of_their_mean_size": 8.7}}}]}